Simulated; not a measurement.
{"formula": "Zr4CoAu", "space_group": "P4/mcc", "property": "plasma frequency and Fermi velocity", "method": {"name": "r²SCAN", "program": "The DFT code and BoltzTraP2 26.3.1", "known_error": "In our tests on 28 metals, its plasma frequencies missed the measured ones by 13% in the median and were mostly too high, most of all in the magnets Fe and FeSn, at 1.7 and 2.6 times the measured."}, "notes": ["BoltzTraP2 interpolated the bands from 564 irreducible k-points. The sums over the Fermi surface are at 300 K, without spin–orbit coupling. The plasma frequency is Drude's, unscreened. All electrons are taken to have one mean free path λ, which isn't calculated. Correlations that make electrons heavier are left out.", "The remaining notes are on the crystal's structure and ground state.", "r²SCAN puts the magnetic metals Cr, Fe and Co too low in energy beside many of their compounds, so one that has been made can seem unstable, most of all where that element is among its competing phases."], "structure": {"cell": {"a": 6.566, "c": 5.514}, "sites": [["Zr", "8m", 0.148, 0.3205, 0], ["Co", "2a", 0, 0, 0.25], ["Au", "2c", 0.5, 0.5, 0.25]], "relaxed_in": "r²SCAN", "starting_structure": "a calculated one from the Alexandria database"}, "values": {"plasma_frequency_eV": 1.97, "rms_fermi_velocity_1e5_m_per_s": 1.78, "resistivity_times_mean_free_path_1e-16_ohm_m2": 24.8, "lowest_plasma_frequency_eV": 1.88, "highest_plasma_frequency_eV": 2.15, "resistivity_times_mean_free_path_along_best_axis_1e-16_ohm_m2": 21.6, "resistivity_times_mean_free_path_along_worst_axis_1e-16_ohm_m2": 26.7}, "ground_state": {"method": "r²SCAN", "program": "dft", "energy_above_hull_meV_per_atom": 67, "magnetic_order": "none"}, "notes_on_the_results": {"notes": ["The plasma frequency is 1.88 eV in the ab plane and 2.15 along c, with a root mean square of 1.97. On their own k-mesh, these sums have 0.93 states per eV and atom at the Fermi level.", "The resistivity times λ is 26.7 × 10⁻¹⁶ Ω m² in the ab plane and 21.6 along c, with a harmonic mean of 24.8."]}, "run_times": {"this_property": ["r²SCAN single point with band energies (12 atoms, 180 k-points, bands at 42 k-points): 19 s on 4 vCPUs (AMD EPYC).", "r²SCAN single point with band energies, 6 runs (12 atoms, 180 k-points): from 13 s (bands at 96 k-points) to 30 s (bands at 564 k-points) on 16 vCPUs (AMD EPYC), summing to 2.3 min.", "BoltzTraP2, band interpolation and Boltzmann transport, 4 runs (12 atoms): from 2 s (12 bands, 42 irreducible k-points) to 5 s (14 bands, 564 irreducible k-points) on 4 vCPUs (AMD EPYC), summing to 13 s.", "Together these used 39 vCPU-minutes."]}}